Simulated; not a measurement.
{"formula": "Zr4InSnC2", "space_group": "P-6m2", "property": "optical response and colour of a metal", "method": {"name": "r²SCAN", "program": "dft", "known_error": "In our tests on 21 metals, its reflectance near 633 nm missed the measured one by 4 percentage points in the median, but by 19 to 28 in copper, TiN and AuAl₂, and in an earlier test by 38 in VN."}, "notes": ["The spectrum is that of independent particles, without local fields or spin–orbit coupling. The free electrons' damping isn't calculated, but taken as 0.1 eV. The transitions between bands are smeared by 0.1 eV, and their lifetimes, which would smooth peaks and dips, are left out.", "A reflectance is a flat surface's at normal incidence, and the colour is that of its mirror reflection in daylight. They and ε are means over polarisations. The film is free-standing and has that mean ε, and the sunlight is AM1.5G. The sphere is far smaller than the wavelength, and a value for a range is a mean over photon energy.", "The lowest plasmon is taken as the first energy at which ε₁ rises through zero with an ε₂ under 2, or under 5 if that zero is sharp. The strongest peak of energy loss can lie far higher. Over 8 eV ε₁ often grazes zero, so the plasmon can be many eV wide, and another zero could have counted. Its energy hasn't been tested against measurement."], "values": {"unscreened_plasma_energy_of_free_electrons_eV": 3.87, "least_unscreened_plasma_energy_over_polarisations_eV": 2.63, "polarisation_of_plasmon_and_onset": "across c", "lowest_plasmon_eV": 16.05, "interband_onset_eV": null, "reflectance_percent": {"450 nm": 46, "550 nm": 49, "633 nm": 50, "650 nm": 50}, "permittivity_at_633_nm": {"ε1": 2.8, "ε2": 17}, "interband_ε2": {"0.5 eV": 29, "0.75 eV": 25, "1 eV": 35, "1.25 eV": 29, "1.5 eV": 20, "2 eV": 17, "3 eV": 13, "5 eV": 12}, "colour_CIELAB": {"L*": 75, "a*": -1, "b*": 3, "C*": 3}, "sunlight_absorbed_by_an_opaque_piece_percent": 47, "daylight_through_a_10_nm_film_percent": 27, "width_of_hyperbolic_range_eV": 0.0, "absorption_of_a_small_sphere_in_water_um2_per_um3": {"400 to 700 nm": 15, "700 to 1350 nm": 5.4}, "mean_interband_ε2_from_800_to_2500_nm": 28}, "structure": {"cell": {"a": 3.374, "c": 14.809}, "sites": [["Zr", "2g", 0, 0, 0.3365], ["Zr", "2h", "1/3", "2/3", 0.1693], ["In", "1a", 0, 0, 0], ["Sn", "1d", "1/3", "2/3", 0.5], ["C", "2i", "2/3", "1/3", 0.252]], "relaxed_in": "r²SCAN", "starting_structure": "a calculated one from the Open Quantum Materials Database"}, "ground_state": {"method": "r²SCAN", "program": "dft", "energy_above_hull_meV_per_atom": 0, "magnetic_order": "none"}, "notes_on_the_results": {"notes": ["The free electrons' plasma energy is 3.87 eV (4.4 across c and 2.6 along c). The plasmon is given for light polarised across c, where the crystal conducts best. That polarisation's ε₁ first rises through zero at 0.76 eV, but with an ε₂ of 27 that is too damped to count as a plasmon. The lowest zero that is sharp, or has little loss, is the plasmon at 16.05 eV.", "Up to 8 eV, the mean ε₂ of the transitions between bands has a local peak of 36 at 1.1 eV. For light polarised across c, the ε₂ of the transitions between bands is already over 1 at 0.3 eV, the lowest energy that is looked at, so no onset is given. A clear window, in which it stays under 1 just above the plasmon, is looked for only where the plasmon lies under 5 eV.", "At 633 nm, by axis, ε is −0.59 + 18i across c and 9.5 + 16i along c. Depending on the polarisation, it reflects 52% across c and 44% along c, a contrast of 8 points.", "The absorption of a small sphere of it in water has no strong, clear peak between 0.5 and 5 eV, but rises to 46 μm² per μm³ by 5 eV. The sphere's plasmon needs ε₁ near −3.5 and a small ε₂.", "From 4.12 eV to 5.08 eV, ε₁ is negative for one polarisation and positive for another, and that is the widest of several such stretches. But to count as hyperbolic it has to be larger in size than ε₂ in both, and no such range is 0.05 eV wide. Within that stretch it comes nearest at 4.98 eV, where ε is −2.2 + 9.7i across c and 3.8 + 16i along c."]}, "run_times": {"this_property": ["r²SCAN single point with independent-particle optics (8 atoms, 507 k-points, 64 empty bands, k·p interpolation between the k-points): 28 min on 4 vCPUs (AMD EPYC)."]}}